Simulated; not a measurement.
{"formula": "NiPdAu2", "space_group": "P4/mmm", "property": "optical response and colour of a metal", "method": {"name": "r²SCAN", "program": "dft", "known_error": "In our tests on 21 metals, its reflectance near 633 nm missed the measured one by 4 percentage points in the median, but by 19 to 28 in copper, TiN and AuAl₂, and in an earlier test by 38 in VN."}, "notes": ["The spectrum is that of independent particles, without local fields or spin–orbit coupling. The free electrons' damping isn't calculated, but taken as 0.1 eV. The transitions between bands are smeared by 0.1 eV, and their lifetimes, which would smooth peaks and dips, are left out.", "A reflectance is a flat surface's at normal incidence, and the colour is that of its mirror reflection in daylight. They and ε are means over polarisations. The film is free-standing and has that mean ε, and the sunlight is AM1.5G. The sphere is far smaller than the wavelength, and a value for a range is a mean over photon energy.", "r²SCAN puts the filled d bands of Au too high, so any transitions from them begin too low, in a true metal by some tenths of an eV. These are the figures of the magnetic order that is given, and can change much with that order. The plasma energy and colour can be far off if the moments are false.", "The lowest plasmon is taken as the first energy at which ε₁ rises through zero with an ε₂ under 2, or under 5 if that zero is sharp.", "The remaining notes are on the crystal's structure and ground state.", "r²SCAN can give a metal moments that are too large, or that the real one lacks, and can choose the wrong order."], "values": {"unscreened_plasma_energy_of_free_electrons_eV": 3.96, "least_unscreened_plasma_energy_over_polarisations_eV": 3.28, "polarisation_of_plasmon_and_onset": "across c", "lowest_plasmon_eV": null, "interband_onset_eV": null, "reflectance_percent": {"450 nm": 55, "550 nm": 62, "633 nm": 66, "650 nm": 67}, "permittivity_at_633_nm": {"ε1": -11, "ε2": 17}, "interband_ε2": {"0.5 eV": 148, "0.75 eV": 82, "1 eV": 49, "1.25 eV": 35, "1.5 eV": 26, "2 eV": 17, "3 eV": 11, "5 eV": 5.1}, "plasmonic_quality_−ε1/ε2_at_633_nm": 0.61, "colour_CIELAB": {"L*": 83, "a*": 1, "b*": 6, "C*": 6}, "sunlight_absorbed_by_an_opaque_piece_percent": 32, "daylight_through_a_10_nm_film_percent": 27, "width_of_hyperbolic_range_eV": 0.0, "absorption_of_a_small_sphere_in_water_um2_per_um3": {"400 to 700 nm": 19, "700 to 1350 nm": 3.7}, "mean_interband_ε2_from_800_to_2500_nm": 61}, "structure": {"cell": {"a": 2.9, "c": 7.204}, "sites": [["Ni", "1a", 0, 0, 0], ["Pd", "1b", 0, 0, 0.5], ["Au", "2h", 0.5, 0.5, 0.231]], "relaxed_in": "r²SCAN", "starting_structure": "a calculated one from the Alexandria database"}, "ground_state": {"method": "r²SCAN", "program": "dft", "energy_above_hull_meV_per_atom": 85, "magnetic_order": "antiferromagnetic"}, "notes_on_the_results": {"notes": ["The free electrons' plasma energy is 3.96 eV (4.3 across c and 3.3 along c). The plasmon is given for light polarised across c, where the crystal conducts best. That polarisation's ε₁ first rises through zero at 8.37 eV, but with an ε₂ of 3.0 that is too damped to count as a plasmon. With such a loss a zero counts only if its width is under a fifth of its energy, and this one's width is more than that energy. That polarisation has no plasmon up to 24 eV.", "For light polarised across c, the ε₂ of the transitions between bands is already over 1 at 0.3 eV, the lowest energy that is looked at, so no onset is given.", "The absorption of a small sphere of it in water has no strong, clear peak between 0.5 and 5 eV, but rises to 85 μm² per μm³ by 5 eV. The sphere's plasmon needs ε₁ near −3.5 and a small ε₂.", "From 5.86 eV to 8 eV, the highest that is looked at, ε₁ is negative for one polarisation and positive for another, and that is the widest of several such stretches. But to count as hyperbolic it has to be larger in size than ε₂ in both, and no such range is 0.05 eV wide. Within that stretch it comes nearest at 6.06 eV, where ε is −0.09 + 4.6i across c and 0.16 + 4.1i along c."]}, "run_times": {"this_property": ["r²SCAN single point with independent-particle optics (8 atoms, 1,728 k-points, 134 bands, k·p interpolation between the k-points, spin-polarised): 2.8 min on 16 vCPUs (AMD EPYC)."]}}